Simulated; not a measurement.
{"material": "amorphous SiO₂/largely crystalline HfO₂ with an oxide layer of 75% Li and 25% Ta", "family": "dipole layers between amorphous silica and largely crystalline hafnia", "design": {"dopant": "Ta", "codopant": "Li", "share": 75}, "added_cations_1e14_per_cm2": {"Li": 5.44, "Ta": 1.81}, "method": "Learned potentials made this structure. NEP89 quenched the two films, and PET-MAD relaxed them, and then, with every mass set to 25 u, melted the middle of the stack at 5000 K, held it at 3200 K for 4.5 ps, cooled it to 1400 K in 9 ps and then to 100 K, and relaxed it. r²SCAN at 500 eV (PAW, Γ point, dipole correction) then relaxed it for up to 12 steps, towards 0.12 eV/Å. Atoms tagged 0 stayed where the potentials put them, and those tagged 2 moved as one body. The undoped stacks' and crystalline oxides' values were calculated beforehand in the DFT code, with the same PAW files. A threshold shift is the vacuum step of a blank, which is the same stack with a layer of HfO₂, less this stack's.", "check_against_measurements": "This method missed its check: for six elements, differences between mean shifts were 0.32 V off, where 0.25 was allowed and predicting no change gives 0.44. That supports a large change's direction, and not its size. The other quantities are unchecked. No measured shift was compared for Li.", "limits": "There is no silicon channel, gate metal or fixed charge, and the layer was put at the interface by hand. The potentials have no explicit long-range electrostatics. PET-MAD's energies favour large dipoles more than r²SCAN's do, so it probably exaggerates differences between layers. The slab's free faces can set its gap. The melt's height is fixed by an assumed volume for each oxide, which the added thickness mostly repeats.", "note": "This is one small glass. Its step scatters from glass to glass by 0.6 to 1.2 V, depending on the layer, so only the mean of many is a prediction. A state's shares are as the DFT code divides it among the atoms, and another division would give other shares.", "zero_of_the_shifts": "The blank only adds HfO₂ to HfO₂, which should shift nothing, yet its vacuum step lies 0.26 ± 0.05 V from that of the stack with no layer, for an unknown cause. So the zero of these shifts is unsure by about that much, and those from the blank were mostly more negative than the measured ones.", "threshold_shift_of_all_cells_V": {"mean": -0.899, "standard_error": 0.077, "cells": 127, "mean_from_the_stack_with_no_layer": -0.644}, "r2SCAN": {"vacuum_step_hafnia_less_silica_eV": -0.776, "slab_gap_eV": 4.243, "highest_filled_state_shares": {"Si": 0.04, "O": 0.94, "Hf": 0.0, "Li": 0.02, "Ta": 0.0}, "lowest_empty_state_shares": {"Si": 0.0, "O": 0.4, "Hf": 0.17, "Li": 0.01, "Ta": 0.42}, "threshold_shift_V": -0.764, "largest_force_left_eV_per_angstrom": 0.072, "dopants": {"Li": {"effective_coordination_number": 2.76, "oxygen_bond_angstrom": 1.961, "share_of_its_oxygens_on_Si": 0.57, "share_of_its_oxygens_on_Hf": 0.43}, "Ta": {"effective_coordination_number": 3.88, "oxygen_bond_angstrom": 1.848, "share_of_its_oxygens_on_Si": 0.12, "share_of_its_oxygens_on_Hf": 0.75}}, "Si_O_Si_bridges": 42, "oxygens_on_one_Si": 12, "O_O_bonds": 0}, "structure_from_the_learned_potentials": {"cell_angstrom": [10.5, 10.5, 29.0], "elements": "Si O Si O O O O Si Si Si O Si Si O O O O O Si O O O Si Si O O Si O O Si Si O Si O O O O O Si O O Si O O O O O Si Si O O O O Si Si O O O O O O Si Si O O O O Si O Si O O O Hf Hf O Hf Hf O Hf Hf O O O O O O O O O Hf Hf Hf O O O O O O O Hf Hf Hf Hf O O O O Hf O O O Hf O O Hf O O O O O Hf O O O O O Hf O O O O Hf O Hf Hf Hf Hf O O O O O Hf Li O O O Li O Li Ta Li Li O Ta O O O Li", "tags": "1111100100001101100111010101011000010011100001010010110000011100101110112221112112112111112221111212111212121111121222121121221211121111121112211111111111111111", "positions_angstrom": [[6.42, 6.974, 10.027], [9.03, 10.261, 12.79], [1.662, 4.316, 10.844], [3.414, 1.246, 12.43], [7.356, 0.487, 10.298], [4.228, 0.771, 6.345], [3.615, 0.023, 8.7], [10.46, 6.65, 10.506], [8.544, 1.323, 6.461], [1.654, 8.799, 6.966], [7.317, 7.693, 6.443], [6.32, 3.353, 6.498], [5.448, 2.334, 16.311], [7.529, 3.421, 10.115], [10.498, 6.438, 8.887], [0.47, 1.679, 16.889], [2.148, 6.936, 17.524], [3.289, 8.769, 6.796], [4.272, 9.977, 7.315], [6.63, 5.888, 11.246], [0.782, 0.759, 12.46], [4.886, 3.773, 16.837], [1.027, 1.058, 6.177], [6.05, 3.091, 9.524], [3.034, 5.487, 8.362], [5.705, 0.069, 12.536], [7.544, 6.204, 7.085], [0.95, 7.814, 11.064], [8.376, 9.32, 8.326], [6.301, 1.064, 11.428], [8.18, 3.152, 11.585], [3.107, 3.1, 7.472], [0.102, 6.146, 7.307], [7.594, 2.522, 5.913], [7.888, 10.376, 6.046], [7.139, 2.152, 12.362], [9.104, 5.886, 6.778], [1.35, 9.315, 8.507], [2.033, 1.562, 11.776], [9.838, 10.495, 10.204], [0.418, 5.249, 11.181], [2.081, 4.222, 8.007], [1.308, 1.248, 7.782], [0.946, 4.78, 6.999], [2.177, 1.953, 5.399], [1.739, 3.133, 11.903], [8.712, 1.345, 8.106], [7.986, 6.048, 12.158], [7.343, 9.203, 7.046], [6.665, 4.953, 6.505], [5.336, 1.968, 10.463], [1.139, 9.95, 5.918], [7.321, 8.72, 15.486], [4.015, 5.487, 9.64], [8.544, 0.18, 9.23], [5.803, 9.532, 7.437], [6.145, 2.661, 7.976], [0.892, 7.412, 6.657], [7.179, 6.339, 8.664], [9.311, 1.376, 14.897], [1.431, 3.686, 9.374], [9.804, 0.643, 11.709], [2.012, 0.276, 8.894], [4.918, 3.121, 5.661], [3.057, 5.156, 10.894], [10.025, 1.533, 5.817], [1.907, 0.993, 10.284], [1.899, 8.037, 12.434], [5.131, 4.384, 9.51], [3.613, 2.255, 6.171], [4.744, 6.929, 9.697], [6.622, 8.405, 10.657], [2.108, 9.48, 21.753], [9.114, 7.808, 22.883], [0.375, 5.372, 21.274], [0.288, 6.029, 19.337], [9.141, 2.474, 20.66], [0.37, 0.022, 14.574], [9.124, 4.382, 21.78], [9.037, 2.364, 16.595], [5.693, 7.538, 19.19], [7.365, 6.563, 23.011], [3.636, 6.04, 15.382], [7.493, 0.911, 20.488], [5.613, 1.416, 22.457], [0.312, 9.605, 16.267], [0.295, 8.699, 19.402], [0.719, 6.2, 15.4], [2.156, 3.585, 14.741], [4.492, 9.26, 14.789], [3.856, 0.081, 22.29], [7.357, 0.08, 22.301], [5.612, 7.817, 22.876], [4.051, 8.789, 19.399], [3.885, 3.466, 20.272], [2.46, 1.868, 18.547], [7.141, 8.879, 19.415], [3.867, 9.003, 23.593], [5.357, 7.005, 17.162], [9.115, 1.412, 22.473], [0.24, 10.497, 18.249], [4.158, 0.64, 14.107], [3.88, 0.304, 18.565], [3.875, 5.375, 21.273], [4.012, 6.03, 19.276], [2.114, 1.416, 22.455], [7.348, 6.258, 19.365], [2.104, 6.91, 21.076], [3.789, 5.435, 17.338], [3.72, 0.884, 20.494], [2.221, 0.88, 14.905], [2.082, 4.337, 17.263], [2.114, 2.462, 20.603], [5.625, 4.389, 21.77], [8.976, 1.678, 18.547], [0.354, 0.078, 22.3], [5.606, 6.909, 21.07], [3.865, 6.561, 23.014], [5.406, 2.084, 14.695], [0.36, 8.998, 23.601], [5.634, 9.81, 17.476], [7.298, 0.332, 18.566], [7.354, 9.001, 23.601], [4.132, 1.313, 16.629], [2.124, 4.386, 21.772], [0.365, 6.558, 23.02], [7.378, 3.454, 20.246], [7.38, 5.373, 21.273], [0.368, 3.442, 20.2], [8.472, 4.5, 12.4], [9.498, 2.23, 11.462], [5.614, 9.481, 21.741], [2.264, 2.399, 16.506], [2.169, 9.773, 18.132], [0.259, 5.618, 17.372], [8.962, 7.76, 19.082], [5.625, 2.521, 20.708], [2.111, 7.812, 22.881], [1.159, 8.817, 13.664], [7.943, 6.967, 13.428], [0.371, 0.871, 20.36], [9.118, 6.905, 21.075], [9.108, 9.476, 21.755], [2.157, 7.939, 19.223], [8.618, 7.334, 15.161], [9.334, 7.008, 17.294], [2.129, 6.47, 12.969], [8.976, 6.865, 11.072], [5.159, 8.85, 11.888], [3.258, 8.657, 11.885], [3.318, 8.323, 10.077], [2.137, 5.434, 14.516], [7.806, 0.875, 13.823], [1.327, 8.071, 15.95], [9.546, 4.198, 16.712], [5.666, 8.579, 16.064], [8.917, 9.691, 18.047], [5.581, 1.483, 18.921], [6.97, 1.872, 16.763], [8.036, 8.645, 12.147]]}, "structure_after_r2SCAN": {"cell_angstrom": [10.5, 10.5, 29.0], "elements": "Si O Si O O O O Si Si Si O Si Si O O O O O Si O O O Si Si O O Si O O Si Si O Si O O O O O Si O O Si O O O O O Si Si O O O O Si Si O O O O O O Si Si O O O O Si O Si O O O Hf Hf O Hf Hf O Hf Hf O O O O O O O O O Hf Hf Hf O O O O O O O Hf Hf Hf Hf O O O O Hf O O O Hf O O Hf O O O O O Hf O O O O O Hf O O O O Hf O Hf Hf Hf Hf O O O O O Hf Li O O O Li O Li Ta Li Li O Ta O O O Li", "tags": "1111100100001101100111010101011000010011100001010010110000011100101110112221112112112111112221111212111212121111121222121121221211121111121112211111111111111111", "positions_angstrom": [[6.429, 6.931, 10.037], [8.954, 10.165, 12.703], [1.672, 4.236, 10.839], [3.416, 1.19, 12.498], [7.321, 0.454, 10.249], [4.228, 0.771, 6.345], [3.615, 0.023, 8.7], [10.489, 6.587, 10.512], [8.544, 1.323, 6.461], [1.654, 8.799, 6.966], [7.317, 7.693, 6.443], [6.32, 3.353, 6.498], [5.594, 2.017, 16.312], [7.536, 3.37, 10.13], [10.498, 6.438, 8.887], [0.603, 1.329, 16.854], [2.297, 6.604, 17.504], [3.289, 8.769, 6.796], [4.272, 9.977, 7.315], [6.65, 5.834, 11.24], [0.784, 0.662, 12.498], [5.049, 3.469, 16.815], [1.027, 1.058, 6.177], [6.054, 3.069, 9.53], [3.034, 5.487, 8.362], [5.687, -0.034, 12.453], [7.544, 6.204, 7.085], [1.028, 7.702, 11.072], [8.376, 9.32, 8.326], [6.288, 1.007, 11.395], [8.181, 3.074, 11.599], [3.107, 3.1, 7.472], [0.102, 6.146, 7.307], [7.594, 2.522, 5.913], [7.888, 10.376, 6.046], [7.131, 2.068, 12.353], [9.104, 5.886, 6.778], [1.35, 9.315, 8.507], [2.038, 1.482, 11.825], [9.845, 10.496, 10.189], [0.419, 5.165, 11.159], [2.081, 4.222, 8.007], [1.308, 1.248, 7.782], [0.946, 4.78, 6.999], [2.177, 1.953, 5.399], [1.742, 3.068, 11.922], [8.712, 1.345, 8.106], [7.999, 5.974, 12.162], [7.343, 9.203, 7.046], [6.665, 4.953, 6.505], [5.323, 1.95, 10.462], [1.139, 9.95, 5.918], [7.511, 8.457, 15.605], [4.02, 5.458, 9.636], [8.544, 0.18, 9.23], [5.803, 9.532, 7.437], [6.145, 2.661, 7.976], [0.892, 7.412, 6.657], [7.179, 6.339, 8.664], [9.405, 1.114, 14.906], [1.44, 3.639, 9.359], [9.808, 0.572, 11.728], [2.012, 0.276, 8.894], [4.918, 3.121, 5.661], [3.077, 5.058, 10.879], [10.025, 1.533, 5.817], [1.925, 0.948, 10.312], [1.967, 7.865, 12.453], [5.161, 4.38, 9.493], [3.613, 2.255, 6.171], [4.751, 6.898, 9.726], [6.644, 8.351, 10.684], [2.267, 9.088, 21.746], [9.273, 7.417, 22.877], [0.534, 4.98, 21.268], [0.457, 5.642, 19.331], [9.297, 2.086, 20.663], [0.503, -0.198, 14.654], [9.283, 3.991, 21.774], [9.172, 2.053, 16.628], [5.842, 7.132, 19.176], [7.524, 6.172, 23.004], [3.744, 5.711, 15.325], [7.648, 0.519, 20.482], [5.771, 1.025, 22.451], [0.43, 9.288, 16.283], [0.464, 8.327, 19.417], [0.882, 5.859, 15.378], [2.284, 3.272, 14.76], [4.722, 9.01, 14.707], [4.014, -0.311, 22.284], [7.515, -0.311, 22.295], [5.771, 7.425, 22.87], [4.22, 8.424, 19.396], [4.044, 3.08, 20.275], [2.576, 1.489, 18.556], [7.259, 8.502, 19.366], [4.026, 8.611, 23.587], [5.484, 6.693, 17.126], [9.274, 1.021, 22.467], [0.403, 10.142, 18.269], [4.273, 0.389, 14.058], [4.027, -0.057, 18.561], [4.034, 4.984, 21.267], [4.16, 5.656, 19.254], [2.273, 1.025, 22.449], [7.508, 5.88, 19.356], [2.262, 6.518, 21.07], [3.93, 5.12, 17.293], [3.87, 0.5, 20.492], [2.367, 0.568, 14.942], [2.242, 3.997, 17.307], [2.272, 2.078, 20.611], [5.784, 3.997, 21.764], [9.128, 1.317, 18.552], [0.513, -0.313, 22.294], [5.764, 6.517, 21.064], [4.023, 6.17, 23.007], [5.573, 1.763, 14.694], [0.519, 8.607, 23.595], [5.739, 9.504, 17.446], [7.44, -0.036, 18.555], [7.513, 8.61, 23.595], [4.277, 1.02, 16.64], [2.283, 3.995, 21.765], [0.524, 6.166, 23.014], [7.536, 3.069, 20.245], [7.539, 4.981, 21.266], [0.523, 3.055, 20.209], [8.466, 4.424, 12.414], [9.512, 2.171, 11.509], [5.772, 9.09, 21.735], [2.399, 2.082, 16.533], [2.322, 9.402, 18.137], [0.433, 5.285, 17.37], [9.118, 7.403, 19.084], [5.784, 2.133, 20.716], [2.27, 7.42, 22.875], [1.174, 8.623, 13.659], [7.932, 6.878, 13.444], [0.523, 0.49, 20.364], [9.276, 6.514, 21.069], [9.267, 9.084, 21.749], [2.326, 7.577, 19.225], [8.751, 7.092, 15.18], [9.513, 6.68, 17.293], [2.214, 6.303, 12.965], [9.012, 6.804, 11.106], [5.246, 8.661, 12.027], [3.324, 8.553, 11.967], [3.495, 8.404, 10.141], [2.263, 5.12, 14.435], [7.848, 0.772, 13.838], [1.421, 7.753, 15.936], [9.707, 3.872, 16.731], [5.821, 8.28, 16.038], [9.089, 9.331, 18.111], [5.731, 1.113, 18.935], [7.106, 1.55, 16.779], [8.087, 8.562, 12.113]]}, "run_times": ["melt and quench of 2 cells with the learned potential PET-MAD, 64 runs (160 atoms): 2,686 to 5,239 s each on 4 vCPUs (AMD EPYC, Intel Xeon).", "r²SCAN relaxation, 127 runs (160 atoms): 99 to 911 s each on 16 vCPUs (AMD EPYC, Intel Xeon).", "HSE06 single point, 3 runs (160 atoms): 622 to 738 s each on 16 vCPUs (Intel Xeon)."]}